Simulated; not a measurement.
{"formula": "Ca3PbH2", "space_group": "Cmcm", "property": "refractive index and optical absorption", "method": {"name": "r²SCAN by independent particles, moved to HSE06's gap, without excitons, local fields, phonons or spin–orbit coupling", "program": "dft", "known_error": "In our test on PbTe, whose gap spin–orbit coupling nearly closes, this method falsely made it a solar cell of 28% efficiency."}, "notes": ["If p, d or f levels of Pb form a band edge, spin–orbit coupling mixes them, which can brighten a weak or forbidden transition, though not one that parity forbids, and can shrink the spread between polarisations.", "The onsets share the error of HSE06's gap. In our tests on 56 compounds of Tl, Pb or Bi, HSE06 without spin–orbit coupling missed the measured gap by 0.5 eV on average, and was usually too wide.", "The remaining notes are on the crystal's structure and ground state.", "The ground state's two gaps alone don't show whether spin–orbit coupling has inverted the bands.", "Without spin–orbit coupling, the gap in r²SCAN of a compound of Pb, Bi or Po can be far wider than the real one, as it is in PbTe and Bi₂Te₃.", "With spin–orbit coupling a gap in r²SCAN is usually too narrow, unless the bands are inverted, so it needn't be nearer the real one than the gap without."], "caution": "Some of these results are doubtful; see the notes after them.", "values": {"refractive_index_at_long_wavelengths": 3.53, "electronic_permittivity": 12.5, "refractive_index_at_589_nm": 3.19, "refractive_index_at_589_nm_by_polarisation": {"along a": 3.24, "along b": 3.21, "along c": 3.27}, "birefringence_at_long_wavelengths": 0.302, "birefringence_at_589_nm": 0.069, "abbe_number": null, "onset_of_direct_absorption_at_1_per_μm_eV": 1.19, "onset_above_band_gap_eV": 0.69, "onset_of_direct_absorption_at_10_per_μm_eV": 1.47, "direct_absorption_at_589_nm_per_μm": 66, "efficiency_of_an_ideal_solar_cell_0.5_μm_thick_by_direct_absorption_percent": 9.1}, "structure": {"cell": {"a": 8.887, "b": 11.415, "c": 5.265}, "sites": [["Ca", "4c", 0, 0.1084, 0.25], ["Ca", "8g", 0.2033, 0.3893, 0.25], ["Pb", "4c", 0, 0.6929, 0.25], ["H", "8e", 0.1515, 0, 0]], "relaxed_in": "r²SCAN", "starting_structure": "a measured one from the Crystallography Open Database"}, "ground_state": {"method": "r²SCAN", "program": "dft", "energy_above_hull_meV_per_atom": 0, "magnetic_order": "none"}, "notes_on_the_results": {"notes": ["Spin–orbit coupling takes much of HSE06's gap, so this spectrum, which lacks it, may be far from the real one.", "Every transition is moved up by 0.14 eV, which makes the least direct gap 0.51 eV, as in HSE06. That is also its band gap.", "The transition across r²SCAN's least direct gap, at Γ, is forbidden or nearly so: its Kane energy 2|p|²/m is under 0.01 eV. The first transition at that point whose mean Kane energy is 1 eV or more lies 0.70 eV higher.", "Direct absorption that is under 1 per μm, but can still matter in a thick piece, begins at the least direct gap of 0.51 eV.", "Some polarisation reaches 1 per μm at 1.17 eV, and at 1.30 eV all of them do, a spread of 0.13 eV. By axis, it is first reached at 1.22 eV along a, 1.30 eV along b and 1.17 eV along c.", "Up to 8 eV, the mean ε₂, smoothed, has peaks of 25 at 2.0 eV and 17 at 2.7 eV.", "Light of 589 nm lies above the direct gap, so the index there is the real part of a complex one, which we haven't tested and which can change fast with the wavelength. The mean index doesn't rise from 656 nm to 486, where it is 5.41 and 3.40, so it has no Abbe number.", "Sunlight (AM1.5G) offers 66.6 mA/cm² above the band gap of 0.51 eV, of which a film 500 nm thick on a mirror, with no reflection at its front, absorbs 41.5. With only the radiative loss of a perfect absorber with that gap, a film's efficiency would be 9.1%.", "Spin–orbit coupling, which is left out, narrows the least direct gap by 0.25 eV, and may move the onsets by as much. A solar cell's efficiency could be far from this one.", "Spin–orbit coupling may invert these bands, which would make this spectrum's edge false."]}, "run_times": {"this_property": ["HSE06 single point with band energies (12 atoms, 54 k-points, bands at 3 k-points): 27 s on 16 vCPUs (AMD EPYC).", "r²SCAN single point with independent-particle optics, 2 runs (12 atoms, 120 k-points): 18 s (1 k-point for the optics, 46 empty bands) and 5.6 min (81 empty bands) on 4 vCPUs (AMD EPYC).", "Together these used 31 vCPU-minutes."]}}